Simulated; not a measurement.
{"formula": "C4H10Cl2N6O4Zn", "space_group": "P2_1/c", "property": "relaxed structure and formation energy", "method": {"name": "r²SCAN+rVV10", "program": "dft", "known_error": "On molecular and organic crystals with hydrogen in our tests, none with a Hubbard U, it put 14 formation energies 0.1 eV per atom below their measured enthalpies, and made volumes 5% too small, on average. Its competing phases and elements may have used any of our builds. Put on one zero, their energies agreed within 0.13 meV per atom in nine of ten, but about one magnetic run in fifty ended in another state."}, "notes": ["The hull is built from a list of measured and predicted phases of these elements, in the same method. Most of those were relaxed by a learned potential and then loosely by DFT, which in a few left the potential's cell as it was.", "The formation energy leaves out zero-point energy, which matters with so much hydrogen, and in our tests those of compounds rich in N–H bonds lay 0.06 to 0.19 eV per atom below their measured enthalpies.", "The cohesive energy is relative to free atoms, and not to free molecules.", "The groups are judged by their atoms' distances, and leave out bonds to metals.", "A label such as C1 counts that element's sites, in the structure's order.", "The formation energy is relative to hcp Zn, graphite, O₂ molecules, N₂ molecules, H₂ molecules and Cl₂ molecules.", "Our list of phases has no other structure of this formula, so none was compared.", "In a crystal of molecules, the gap in r²SCAN+rVV10 was typically 35 to 45% narrower than by G₀W₀ in our tests."], "values": {"formation_energy_eV_per_atom": -0.725, "energy_above_hull_meV_per_atom": 22, "cohesive_energy_eV_per_atom": 4.38, "band_gap_eV": 5.04, "gap_is_direct": false, "least_direct_gap_eV": 5.19, "density_g_per_cm3": 2.12, "volume_Å3_per_atom": 9.93, "magnetic_order": "none", "covalent_groups_of_non_metals_per_formula_unit": {"C2H5N3O2": 2}, "dimensions_of_bonding": 0, "is_polar": false, "nearest_neighbours_Å": {"N–H": 1.01, "C–O": 1.25, "Zn–O": 2.03, "H–Cl": 2.23}, "neighbours": {"Zn": "4 O (2 at 2.03 and 2 at 2.06 Å) and 2 Cl at 2.50 Å [ZnO₄Cl₂ octahedron]", "C1 and C2": "1 O at 1.25 Å and 2 N at 1.33 to 1.38 Å", "O1 and O2": "1 C at 1.25 Å and 1 Zn at 2.03 to 2.06 Å (C–O–Zn 128°)", "N1 and N3": "2 H at 1.01 to 1.02 Å (117 to 120° apart) and 1 C at 1.33 Å", "N2": "1 H at 1.02 Å and 2 C at 1.38 Å (C–N–C 128°)", "H1": "1 N at 1.02 Å, facing 1 O at 1.88 Å (N–H···O 168°)", "H2 and H5": "1 N at 1.01 Å, facing 1 Cl at 2.30 to 2.39 Å (N–H···Cl 140 to 152°)", "H3 and H4": "1 N at 1.02 Å, facing 1 Cl at 2.23 to 2.25 Å (N–H···Cl 159 to 175°)", "Cl": "3 H (1 at 2.23, 1 at 2.25 and 1 at 2.30 Å) (bonded to other atoms) and 1 Zn at 2.50 Å"}, "lowest_mixture_of_other_formulas": [{"formula": "NH4Cl", "space_group": "P-43m", "share_of_atoms": 0.444, "formation_energy_eV_per_atom": -0.706, "structure_is_from": "the Materials Project"}, {"formula": "ZnCO3", "space_group": "R-3c", "share_of_atoms": 0.185, "formation_energy_eV_per_atom": -1.623, "structure_is_from": "the Materials Project"}, {"formula": "N2", "space_group": "P4_2/mnm", "share_of_atoms": 0.13, "formation_energy_eV_per_atom": -0.047, "structure_is_from": "the Materials Project"}, {"formula": "C", "share_of_atoms": 0.097}, {"formula": "NH4HCO3", "space_group": "Pccn", "share_of_atoms": 0.093, "formation_energy_eV_per_atom": -0.965, "structure_is_from": "the Materials Project"}, {"formula": "NH4CH2O2N", "space_group": "Ibam", "share_of_atoms": 0.051, "formation_energy_eV_per_atom": -0.731, "structure_is_from": "the Materials Project"}], "energy_above_that_mixture_meV_per_atom": 22}, "measured": ["Measured at an unlisted temperature: a = 8.020 Å, b = 7.260 Å, c = 11.540 Å and β = 124.70° (Nardelli et al., Acta Crystallographica 16, 343, 1963; COD 2310642). The relaxed volume is 2.9% smaller. In the measured cell, the relaxed fractional coordinates put every atom but H within 0.06 Å of its measured place, and every H within 0.13 Å. A measured place of H is often rough, above all where it was found with X-rays, which hardly see H and put it too near the atom that it is bonded to.", "Measured: volume 10.23 Å³/atom (diffraction)."], "structure": {"cell": {"a": 8.063, "b": 7.267, "c": 11.399, "beta": 126.57}, "sites": [["Zn", "2a", 0, 0, 0], ["C", "4e", 0.1585, 0.1624, 0.4498], ["C", "4e", 0.2334, 0.0482, 0.874], ["O", "4e", 0.0798, 0.2333, 0.5063], ["O", "4e", 0.1474, 0.5611, 0.4066], ["N", "4e", 0.1726, 0.5186, 0.9438], ["N", "4e", 0.2384, 0.2368, 0.8916], ["N", "4e", 0.3276, 0.5104, 0.3169], ["H", "4e", 0.102, 0.6002, 0.9743], ["H", "4e", 0.2295, 0.5746, 0.893], ["H", "4e", 0.2914, 0.1859, 0.3451], ["H", "4e", 0.3269, 0.6473, 0.2978], ["H", "4e", 0.4072, 0.0727, 0.7953], ["Cl", "4e", 0.3337, 0.556, 0.7445]], "relaxed_in": "r²SCAN+rVV10", "before_relaxation": {"source": "a measured one from the Crystallography Open Database", "space_group": "P2_1/c", "cell": {"a": 8.02, "b": 7.26, "c": 11.54, "beta": 124.7}, "sites": [["Zn", "2a", 0, 0, 0], ["C", "4e", 0.1603, 0.1655, 0.4491], ["C", "4e", 0.232, 0.0489, 0.875], ["O", "4e", 0.0789, 0.2336, 0.5042], ["O", "4e", 0.1499, 0.5602, 0.4088], ["N", "4e", 0.1761, 0.5147, 0.9448], ["N", "4e", 0.2368, 0.2333, 0.8896], ["N", "4e", 0.3275, 0.5121, 0.3187], ["H", "4e", 0.118, 0.6, 0.986], ["H", "4e", 0.241, 0.571, 0.897], ["H", "4e", 0.307, 0.193, 0.351], ["H", "4e", 0.333, 0.652, 0.303], ["H", "4e", 0.397, 0.081, 0.79], ["Cl", "4e", 0.3271, 0.5538, 0.7391]]}}, "notes_on_the_results": {"notes": ["DFT reaches this structure both by itself and after a learned potential has taken the relaxation's first steps. No distortion of lower symmetry was looked for, except any that an order of spins or orbitals brings, so the crystal may be unstable against one.", "Through its 4 O and 2 Cl, Zn shares corners with 4 C. Through its 1 O and 2 N, each C shares corners with 1 Zn and 1 C (C–N–C 128°).", "The strongest bonds, judged by their lengths, form separate ZnC₄O₄N₆H₁₀Cl₂ groups, and the shortest contact between those is O–H at 1.88 Å. Between atoms other than H it is O–N at 2.88 Å.", "The relaxed crystal is itself among the listed phases, one from the Materials Project, and the Materials Project or the COD lists a sample in its space group.", "No moments survive from a start with parallel spins.", "The band gap is indirect, from Γ to a point near k = (0.5, 0.35, −0.01). The least direct gap lies at a point near k = (0.45, 0.33, −0.8). Here k is in the reciprocal axes of the conventional cell."]}, "run_times": {"relaxation_and_ground_state": ["The learned potential PET-MAD, first guess at the structure, which DFT may not use (54 atoms): 29 s on 4 vCPUs (AMD EPYC).", "r²SCAN+rVV10 single point (54 atoms, 18 k-points, spin-polarised): 3 s on one H100 GPU.", "r²SCAN+rVV10 single point (54 atoms, 24 k-points, spin-polarised): 9 s on 16 vCPUs (AMD EPYC).", "r²SCAN+rVV10 relaxation, 2 runs (54 atoms): 4 s (80 k-points, 2 steps) and 8 s (18 k-points, 12 steps) on one H100 GPU.", "r²SCAN+rVV10 relaxation, 2 runs (54 atoms, 12 k-points, 6 steps): 11 to 13 s each on 16 vCPUs (AMD EPYC).", "r²SCAN+rVV10 single point with band energies, 3 runs (54 atoms, 24 k-points): from 11 s (bands at 30 k-points) to 31 s (bands at 35 k-points) on 16 vCPUs, summing to 57 s.", "Together these used 26 vCPU-minutes and 15 s of an H100."]}}